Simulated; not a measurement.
{"formula": "K2LiInAs2", "space_group": "Cmce", "property": "point defect", "of": {"defect": "interstitial H"}, "method": {"name": "HSE06 supercell at one k-point, with the atoms held where r²SCAN+rVV10 left them after a search in PBEsol, and corrected for its size", "program": "VASP 6.6.1, with our DFT code for the band gap and the permittivities, and pydefect 0.10.1 for the correction", "known_error": "Hydrogen's levels were 0.09 eV from measured ones on average in eight semiconductors."}, "notes": ["Charges from +1 to −1 were calculated, in a supercell of 48 atoms whose images lie 11.9 Å apart. There, at one mean-value k-point, away from Γ, VASP relaxed twelve defect structures with PBEsol, and then, with r²SCAN+rVV10, the best at each charge that the defect held. A relaxation stops, often at its first step in the second functional, once it is predicted to gain under 4 meV more in the first or 8 meV in the second, and that gain is counted. One that runs out of steps may have up to 50 meV left. The size correction (after Kumagai and Oba) uses a static permittivity of 9.0 to 14.0 by axis.", "Only its likeliest places were calculated, so a lower one may have been missed. Only the nearest neighbours are listed, so longer bonds may be left out.", "The remaining notes are on the crystal's structure and ground state.", "The gap in r²SCAN+rVV10 is typically 20 to 30% too narrow, by our tests."], "structure": {"cell": {"a": 12.818, "b": 15.461, "c": 6.367}, "sites": [["K", "8e", 0.25, 0.1766, 0.25], ["K", "8f", 0, 0.1741, 0.7263], ["Li", "8d", 0.3805, 0, 0], ["In", "8d", 0.1319, 0, 0], ["As", "8e", 0.25, 0.3987, 0.25], ["As", "8f", 0, 0.0984, 0.2312]], "relaxed_in": "r²SCAN+rVV10", "starting_structure": "a measured one from the Crystallography Open Database"}, "values": {"host_band_gap_eV": 1.42, "stable_charges": [1, -1], "transition_levels": [{"charges": "+1/-1", "above_valence_band_eV": 1.16, "below_conduction_band_eV": 0.26}]}, "ground_state": {"method": "r²SCAN+rVV10", "program": "our DFT code", "energy_above_hull_meV_per_atom": 0, "magnetic_order": "none"}, "notes_on_the_results": {"notes": ["VASP then ran HSE06 on three of the defect's structures and on the perfect cell, with the atoms held. Those are the states that were stable in r²SCAN or might become so, and the hybrid hasn't tested any other charge. The valence-band top is the perfect cell's highest level, moved by r²SCAN's step from its k-point to the true top, and the gap of 1.4 eV is HSE06's by our DFT code.", "As the Fermi level rises through the gap, the defect's charge goes from +1 to −1. (+1/−1) lies 1.16 eV above the valence-band top and 0.26 eV below the conduction-band bottom. It takes more than one electron at once (negative U), and there the charge 0 lies 0.24 eV higher by a hydrogen-like estimate.", "Counting from the valence-band top, the study from r²SCAN+rVV10's energies, in the same gap, has (+1/−1) at 1.05 eV.", "At a charge of +1, it has 1 As at 1.56 Å. At a charge of −1, it has 4 K at 2.39 to 2.44 Å."]}, "run_times": {"this_property": ["Our DFT code, r²SCAN single point (24 atoms, 16 k-points): 22 s on 4 vCPUs (AMD EPYC).", "Our DFT code, r²SCAN single point (24 atoms, 72 k-points): 12 s on 16 vCPUs (AMD EPYC).", "Our DFT code, r²SCAN single point with band energies (24 atoms, 16 k-points, bands at 31 k-points): 12 s on 16 vCPUs (AMD EPYC).", "Our DFT code, r²SCAN single point with band energies, 3 runs (24 atoms, 16 k-points): from 27 s (bands at 9 k-points) to 31 s (bands at 5 k-points) on 4 vCPUs (AMD EPYC), summing to 86 s.", "Our DFT code, HSE06 single point with band energies (24 atoms, 45 k-points, bands at 1 k-point): 5.1 min on 32 vCPUs (AMD EPYC).", "Our DFT code, r²SCAN single point with band energies (24 atoms, 45 k-points, bands at 4 k-points): 12 s on 16 vCPUs (AMD EPYC).", "Our DFT code, r²SCAN DFPT Γ-point phonons, permittivity and Born charges with their ground state (24 atoms, 45 k-points, further k-points of its own for the field's response): 2.9 min on 16 vCPUs (AMD EPYC).", "pydefect, finite-size charge corrections, 14 runs: 2 to 3 s each on 4 vCPUs, summing to 29 s.", "Its runs, timed or not, include those on the perfect crystal, and the semilocal search for the defect's structures."]}}